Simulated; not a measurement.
{"material": "amorphous Hf₀.₆Pr₀.₄O₁.₃₁N₀.₃₃ on monolayer MoSe₂", "family": "amorphous insulators on monolayer channels", "design": {"channel": "MoSe2", "host": "Hf", "guest": "Pr", "share": 0.4, "nitrogen": 0.2}, "what": "one cell of amorphous Hf₀.₆Pr₀.₄O₁.₃₁N₀.₃₃", "formula": "Hf23Pr15N13O49", "method": "Quenched from the melt with the learned potential PET-MAD, which also gave the vibrations, and relaxed with its cell in r²SCAN (our DFT code). The gap with vibrations is from one snapshot, so its difference from the gap at rest is noisy. A gap is at Γ. It passes over one filled level for every 20 anions, and up to as many empty ones that are spread over fewer than ten atoms. The optical permittivity is from r²SCAN in VASP.", "check_against_measurements": {"summary": "This method failed its check, against 20 barriers for holes by photoemission on MoS₂ and WS₂ of one or more layers. A change of insulator was 1.31 eV off (root mean square), where 0.5 was allowed and predicting no change gives 1.28. The values were 1.0 eV off, and the worst, one each of TiO₂ and ZnO, 2.5 eV. Three changes of channel on silica were 0.95 eV off, against 0.57. Six conduction edges by internal photoemission were from 0.4 eV too low to 1.4 eV too high. These figures are from before hydrogen was tethered to the anions in the melt. The channel's gap, which the barrier for electrons subtracts, is unchecked, as are the density, the permittivity and the bonds.", "properties": {}}, "known_limit": "Where our DFT code holds a lanthanide's 4f shell in the core, it uses pslibrary's PAW files with an added f projector. That projector was set by agreement with VASP, so a repeat in VASP isn't wholly independent.", "caveats": ["The learned potential treated Pr as La. DFT has Pr with its 4f shell in the core, so the edges leave out any 4f levels.", "By our own rule, a cell is partly crystallised if its cations' strongest Bragg peak is over half a perfect crystal's. Glassy ones have 0.15 to 0.4 of it, and some lie between.", "The hybrid's gaps of these glasses can miss those of real films by about 2 eV either way. Silica's is 9.9 eV against a measured 8.9 (Afanas'ev and Stesmans, 2000)."], "quench_ps": 13.8, "partly_crystallised": false, "density_g_cm3": 8.045, "optical_permittivity_zz": 4.617, "gap_ev": {"r2scan": 3.227, "hse06": 3.963, "dielectric_dependent_pbe0": 4.439, "dielectric_dependent_pbe0_with_vibrations": 4.216}, "cations": {"Hf": {"anions_around": 5.87, "median_bond_angstrom": 2.111}, "Pr": {"anions_around": 7.0, "median_bond_angstrom": 2.475}}, "largest_force_left_ev_angstrom": 0.052, "structure_from_learned_potential": {"lattice_angstrom": [[11.427, 0.0, 0.0], [0.0, 11.427, 0.0], [0.0, 0.0, 11.427]], "sites_fractional": [["Hf", 0.689, 0.4428, 0.1119], ["O", 0.694, 0.7409, 0.1608], ["N", 0.8992, 0.0064, 0.1222], ["Pr", 0.6339, 0.5441, 0.8179], ["Hf", 0.3073, 0.0956, 0.9312], ["Hf", 0.1475, 0.5216, 0.2021], ["Pr", 0.2495, 0.6508, 0.937], ["Hf", 0.5506, 0.5773, 0.3346], ["O", 0.1269, 0.0774, 0.9188], ["N", 0.5161, 0.5342, 0.1444], ["O", 0.2826, 0.2305, 0.0575], ["Hf", 0.5003, 0.9775, 0.1087], ["N", 0.4847, 0.4653, 0.4453], ["O", 0.16, 0.3577, 0.8382], ["N", 0.1804, 0.9902, 0.2959], ["Pr", 0.8391, 0.662, 0.2869], ["Hf", 0.1275, 0.0808, 0.4345], ["N", 0.3235, 0.7744, 0.6989], ["Hf", 0.5699, 0.3608, 0.5753], ["Pr", 0.5028, 0.8454, 0.7721], ["O", 0.3406, 0.9763, 0.8067], ["O", 0.712, 0.4904, 0.2783], ["O", 0.4723, 0.2388, 0.4771], ["O", 0.2967, 0.9995, 0.0818], ["Pr", 0.8164, 0.1757, 0.0363], ["Hf", 0.0719, 0.5729, 0.4574], ["O", 0.1022, 0.7439, 0.4011], ["O", 0.3002, 0.1963, 0.7832], ["Pr", 0.9376, 0.3186, 0.3189], ["Hf", 0.1991, 0.8829, 0.7418], ["Hf", 0.0971, 0.483, 0.714], ["O", 0.8967, 0.8149, 0.978], ["Pr", 0.9651, 0.8587, 0.5002], ["O", 0.8878, 0.1979, 0.676], ["Hf", 0.759, 0.8845, 0.0762], ["Hf", 0.2943, 0.1212, 0.227], ["O", 0.9929, 0.5267, 0.2923], ["Hf", 0.3429, 0.3707, 0.7647], ["O", 0.2657, 0.4626, 0.0713], ["N", 0.1353, 0.8125, 0.8943], ["Hf", 0.1338, 0.3282, 0.0233], ["N", 0.9578, 0.1021, 0.4061], ["O", 0.4461, 0.7165, 0.3826], ["O", 0.7096, 0.3585, 0.9107], ["O", 0.7912, 0.207, 0.2478], ["Pr", 0.0692, 0.1842, 0.7589], ["Hf", 0.5447, 0.7015, 0.0667], ["O", 0.7133, 0.1082, 0.8657], ["O", 0.0494, 0.4905, 0.0387], ["N", 0.4419, 0.0415, 0.2697], ["O", 0.4333, 0.8075, 0.1367], ["O", 0.4853, 0.1012, 0.9739], ["Pr", 0.5867, 0.1959, 0.3066], ["O", 0.5353, 0.9721, 0.6036], ["O", 0.9267, 0.417, 0.7744], ["Pr", 0.3872, 0.1134, 0.6118], ["Hf", 0.831, 0.0357, 0.2932], ["O", 0.7633, 0.8538, 0.5737], ["O", 0.902, 0.6575, 0.4936], ["O", 0.7237, 0.2845, 0.5194], ["O", 0.8127, 0.6787, 0.7587], ["N", 0.549, 0.2296, 0.7069], ["O", 0.8521, 0.3789, 0.1076], ["O", 0.761, 0.5623, 0.9964], ["O", 0.2313, 0.2091, 0.3882], ["O", 0.1713, 0.0259, 0.6026], ["Hf", 0.4208, 0.3766, 0.0965], ["O", 0.0151, 0.8564, 0.6971], ["Hf", 0.9047, 0.4547, 0.9487], ["Hf", 0.587, 0.2274, 0.8788], ["O", 0.591, 0.296, 0.108], ["Hf", 0.9644, 0.753, 0.8309], ["N", 0.2251, 0.51, 0.3654], ["Hf", 0.3259, 0.3648, 0.4234], ["O", 0.1431, 0.6144, 0.6092], ["O", 0.5795, 0.6918, 0.6581], ["O", 0.4808, 0.6652, 0.9091], ["Pr", 0.601, 0.8755, 0.4242], ["O", 0.7166, 0.4851, 0.6286], ["O", 0.1001, 0.3275, 0.1954], ["Pr", 0.3647, 0.6109, 0.5903], ["O", 0.1777, 0.688, 0.1492], ["O", 0.8361, 0.8606, 0.3326], ["O", 0.6064, 0.861, 0.9817], ["N", 0.6643, 0.0066, 0.1704], ["Pr", 0.0799, 0.925, 0.0649], ["O", 0.3896, 0.2939, 0.2501], ["N", 0.0028, 0.4198, 0.5464], ["Hf", 0.7465, 0.6791, 0.5942], ["O", 0.4859, 0.4659, 0.6996], ["O", 0.4511, 0.3566, 0.9209], ["Hf", 0.8546, 0.364, 0.6226], ["O", 0.0349, 0.5933, 0.8419], ["O", 0.2705, 0.533, 0.7778], ["N", 0.2813, 0.3666, 0.5971], ["Pr", 0.2741, 0.7985, 0.296], ["O", 0.6747, 0.6741, 0.4199], ["O", 0.6937, 0.0524, 0.4196], ["Pr", 0.7185, 0.0909, 0.629], ["O", 0.9795, 0.2768, 0.9526]]}, "structure_after_r2scan": {"lattice_angstrom": [[11.196, -0.117, 0.235], [-0.117, 11.77, -0.05], [0.235, -0.05, 11.259]], "sites_fractional": [["Hf", 0.6913, 0.4485, 0.1073], ["O", 0.6768, 0.7341, 0.1738], ["N", 0.9038, 0.0144, 0.1258], ["Pr", 0.6333, 0.542, 0.8186], ["Hf", 0.3091, 0.0967, 0.9232], ["Hf", 0.157, 0.532, 0.1994], ["Pr", 0.2545, 0.6559, 0.9295], ["Hf", 0.5456, 0.5797, 0.3322], ["O", 0.1342, 0.0444, 0.8916], ["N", 0.5178, 0.5309, 0.1425], ["O", 0.2731, 0.2253, 0.0564], ["Hf", 0.4982, 0.9791, 0.0965], ["N", 0.4806, 0.4663, 0.4449], ["O", 0.1654, 0.3588, 0.8483], ["N", 0.1671, 0.9956, 0.2978], ["Pr", 0.8372, 0.6701, 0.2854], ["Hf", 0.1194, 0.0797, 0.4456], ["N", 0.3193, 0.7675, 0.7322], ["Hf", 0.575, 0.3605, 0.565], ["Pr", 0.5086, 0.8425, 0.7752], ["O", 0.3549, 0.9815, 0.7984], ["O", 0.7217, 0.4943, 0.2762], ["O", 0.4653, 0.2454, 0.4767], ["O", 0.2918, 0.0046, 0.0768], ["Pr", 0.8104, 0.1736, 0.0468], ["Hf", 0.0746, 0.5839, 0.4551], ["O", 0.1095, 0.7513, 0.4052], ["O", 0.297, 0.1965, 0.776], ["Pr", 0.9091, 0.3608, 0.3152], ["Hf", 0.1957, 0.8853, 0.7592], ["Hf", 0.1101, 0.473, 0.7014], ["O", 0.8895, 0.807, 0.9986], ["Pr", 0.9687, 0.8575, 0.5142], ["O", 0.9009, 0.2018, 0.6572], ["Hf", 0.7637, 0.888, 0.106], ["Hf", 0.2872, 0.1218, 0.2281], ["O", 0.9954, 0.5481, 0.2857], ["Hf", 0.3417, 0.3681, 0.7684], ["O", 0.2731, 0.4608, 0.0708], ["N", 0.1262, 0.803, 0.9047], ["Hf", 0.1329, 0.3315, 0.0359], ["N", 0.9406, 0.0564, 0.45], ["O", 0.4433, 0.7184, 0.3836], ["O", 0.7144, 0.3667, 0.899], ["O", 0.7992, 0.2049, 0.259], ["Pr", 0.0645, 0.1928, 0.7735], ["Hf", 0.5391, 0.7071, 0.069], ["O", 0.7279, 0.1199, 0.8575], ["O", 0.0538, 0.4905, 0.0395], ["N", 0.4319, 0.0376, 0.2667], ["O", 0.4211, 0.8123, 0.1291], ["O", 0.489, 0.1035, 0.9653], ["Pr", 0.5806, 0.1869, 0.2985], ["O", 0.5357, 0.9619, 0.6025], ["O", 0.9481, 0.3937, 0.7706], ["Pr", 0.3963, 0.1034, 0.6114], ["Hf", 0.8383, 0.0446, 0.3062], ["O", 0.7605, 0.8485, 0.5694], ["O", 0.9004, 0.6635, 0.4879], ["O", 0.7357, 0.2944, 0.5008], ["O", 0.7994, 0.6826, 0.7621], ["N", 0.5637, 0.2264, 0.6949], ["O", 0.8512, 0.3764, 0.1039], ["O", 0.7759, 0.5597, 0.9906], ["O", 0.2209, 0.21, 0.3936], ["O", 0.1817, 0.0132, 0.5963], ["Hf", 0.4234, 0.3738, 0.0974], ["O", 0.0158, 0.8438, 0.7078], ["Hf", 0.9139, 0.4535, 0.9406], ["Hf", 0.5987, 0.2293, 0.8687], ["O", 0.5977, 0.2985, 0.1078], ["Hf", 0.9578, 0.7427, 0.8454], ["N", 0.2274, 0.5117, 0.3633], ["Hf", 0.3143, 0.3669, 0.4272], ["O", 0.1477, 0.6132, 0.6095], ["O", 0.5704, 0.6874, 0.6548], ["O", 0.486, 0.6626, 0.9087], ["Pr", 0.6037, 0.8673, 0.4259], ["O", 0.7221, 0.4872, 0.628], ["O", 0.091, 0.3389, 0.2086], ["Pr", 0.371, 0.6118, 0.6008], ["O", 0.1911, 0.6926, 0.1504], ["O", 0.8102, 0.8685, 0.2975], ["O", 0.6106, 0.8583, 0.9899], ["N", 0.6591, 0.024, 0.1569], ["Pr", 0.0817, 0.9268, 0.0665], ["O", 0.3864, 0.2887, 0.2494], ["N", 0.9944, 0.4321, 0.53], ["Hf", 0.7442, 0.6762, 0.5933], ["O", 0.487, 0.4575, 0.695], ["O", 0.4536, 0.3494, 0.9179], ["Hf", 0.8575, 0.3645, 0.6207], ["O", 0.0193, 0.5845, 0.8398], ["O", 0.2745, 0.5278, 0.7792], ["N", 0.2548, 0.3748, 0.6045], ["Pr", 0.2778, 0.8134, 0.2945], ["O", 0.672, 0.6703, 0.4216], ["O", 0.6835, 0.0528, 0.4145], ["Pr", 0.7346, 0.0927, 0.6123], ["O", 0.9884, 0.26, 0.9607]]}, "run_times": ["r²SCAN and HSE06 on the channel in our DFT code, 2 runs (3 to 12 atoms): 10 to 58 s each on 16 vCPUs (AMD EPYC).", "melt, quench and vibrations of the glass with PET-MAD, 6 runs (100 atoms): 880 to 1,924 s each on 4 vCPUs (AMD EPYC, Intel Xeon).", "r²SCAN relaxation of the glass in our DFT code, 6 runs (100 atoms): 159 to 1,098 s each on 16 vCPUs (AMD EPYC).", "levels of the glass in our DFT code, once with HSE06 and twice with dielectric-dependent PBE0, 6 runs (100 atoms): 478 to 856 s each on 16 vCPUs (AMD EPYC, Intel Xeon).", "melt and quench of the film with PET-MAD, 16 runs (130 atoms): 857 to 2,210 s each on 4 vCPUs (AMD EPYC, Intel Xeon).", "relaxation of the sheet on the film with PET-MAD and D3, 16 runs (166 atoms): 291 to 896 s each on 4 vCPUs (AMD EPYC, Intel Xeon).", "r²SCAN+rVV10 relaxation of the stack in our DFT code, 16 runs (166 atoms): 149 to 264 s each on 16 vCPUs (AMD EPYC, Intel Xeon)."]}